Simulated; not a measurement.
{"formula": "Sr6Ag5Sn", "space_group": "Cmmm", "property": "orbital make-up of the electronic states", "method": {"name": "r²SCAN, with Löwdin's projections of the states", "program": "our DFT code", "known_error": "In our tests on 61 crystals, our DFT code and VASP agreed within 0.05 eV on a centre and 1 point on a share nine times in ten, but another choice of orbitals often changes a share by 10 to 60% of itself, and typically moves a centre by 0.1 eV, or by 0.3 for an early metal's d and 0.7 for a metal's p."}, "notes": ["Our DFT code projects the states on free atoms' orbitals, made orthogonal by Löwdin's method, and our own script averages over energy, so counts and shares are approximate.", "A shell's centre is the mean energy of the middle 80% of its filled states, over all its element's atoms, and its marks are the means around their 10% and 90% points. Its count includes its share of the bonds, so a formally empty shell has one too.", "Energies are from the Fermi level, and states are counted down to −12 eV, or −17 for Sn 5s and Sn 5p. A shell may have gaps between its marks, so its centre is a mean and needn't be a level. Weight in a distant band can pull a mark far out, and the centre too.", "Densities of states are of both spins, and are converged to about 5%, except beside narrow peaks and in dips. Those at the Fermi level are averaged over about 0.1 eV, so beside a steep edge they take in its tail.", "The rest of the states lies in shells that aren't named, such as most elements' outer s, or in no orbital, as between the atoms. Most metals' empty p shells aren't projected on, so their neighbours' counts and shares take in part of that weight.", "The empty d shell of Sr is projected on for the shares, and not for the counts.", "The d shell of Sr is wide enough to take in part of the neighbours' states, so its weight at the Fermi level can be too high.", "These states are calculated without spin–orbit coupling, which would split Sn 5p."], "structure": {"cell": {"a": 5.513, "b": 16.54, "c": 7.979}, "sites": [["Sr", "4k", 0, 0, 0.2465], ["Sr", "8n", 0, 0.3333, 0.2502], ["Ag", "2b", 0.5, 0, 0], ["Ag", "4i", 0, 0.1659, 0], ["Ag", "4j", 0, 0.1653, 0.5], ["Sn", "2c", 0.5, 0, 0.5]], "relaxed_in": "r²SCAN", "starting_structure": "a calculated one from the Alexandria database"}, "values": {"filled_shells": {"Ag 4d": {"electrons_per_atom": 9.9, "centre_eV": -4.84, "lower_mark_eV": -5.0, "upper_mark_eV": -4.6}, "Sn 5s": {"electrons_per_atom": 1.7, "centre_eV": -6.9, "lower_mark_eV": -7.2, "upper_mark_eV": -4.3}, "Sn 5p": {"electrons_per_atom": 4.2, "centre_eV": -1.29, "lower_mark_eV": -3.0, "upper_mark_eV": -0.4}}, "states_at_the_fermi_level_per_eV_per_atom": 0.6, "mean_states_per_eV_per_atom_in_ranges_from_the_fermi_level": {"−1.5 to 0 eV": 0.44, "−0.3 to 0 eV": 0.54, "0 to 0.3 eV": 0.63, "0 to 1.5 eV": 0.58}, "shares_at_the_fermi_level_percent": {"Sr 4d": 57, "Sn 5p": 8, "Ag 4d": 2, "the rest": 33}, "states_at_the_fermi_level_per_eV_per_atom_of_its_element": {"Sr 4d": 0.68, "Ag 4d": 0.026, "Sn 5s": 0.026, "Sn 5p": 0.57}}, "ground_state": {"method": "r²SCAN", "program": "our DFT code", "energy_above_hull_meV_per_atom": 74, "magnetic_order": "none"}, "notes_on_the_results": {"notes": ["Within 1.5 eV of the Fermi level the density of states, per eV and atom and averaged over about 0.1 eV, is highest (0.64) at +1.25 eV. Within 1.5 eV of the Fermi level it is lowest (0.28) at the lower end of that range."]}, "run_times": {"this_property": ["Our DFT code, r²SCAN single point with density of states, 2 runs (12 atoms, 245 k-points, 1,521-point k-mesh for the density of states): 42 to 67 s each on 16 vCPUs.", "Of these, the runs added for the analysis of the shells (methods run: r²SCAN) used 18 vCPU-minutes.", "Of these, the runs added for the analysis of the Fermi level (methods run: r²SCAN) used 11 vCPU-minutes.", "A calculation may also rest on runs that weren't added for it."]}}